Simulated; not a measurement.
{"material": "amorphous Ti₄₂Ta₄₀Si₁₁Ba₇ oxide", "nominal_atomic_percent": {"Ba": 2.24, "O": 68.05, "Si": 3.51, "Ta": 12.78, "Ti": 13.42}, "how_its_cells_were_made": "The learned potential PET-MAD-S 1.6 cooled 6 melts of about 100 atoms (starting temperature 3900 to 4500 K) at 85 to 98 K/ps, with its pressure corrected to DFT's, to 45% of their starting temperature, and then to 300 K in a few ps. VASP, in r²SCAN+rVV10 without spin, then relaxed each glass's atoms and volume at 0 K. Springs kept the hot anions from pairing. So fast a quench leaves more disorder than a real glass has, and the composition may really crystallise or unmix.", "cell": "Number 5 of 6. One cell's values scatter about the glass's.", "atoms_in_the_cell": {"Ba": 2, "O": 66, "Si": 4, "Ta": 12, "Ti": 13}, "structure": {"method": "A learned potential's quench, last relaxed in r²SCAN+rVV10 by our DFT code.", "cubic_cell_side_angstrom": 10.843, "positions_angstrom": {"Ba": [[3.88, 8.45, 4.7], [9.89, 3.21, 6.49]], "O": [[3.25, 3.19, 1.5], [9.93, 9.17, 3.4], [3.8, 5.62, 4.51], [0.38, 0.72, 7.33], [6.43, 9.01, 9.46], [7.12, 6.66, 0.01], [4.34, 8.59, 0.19], [1.3, 9.98, 4.48], [4.08, 0.56, 5.59], [4.35, 3.22, 4.28], [9.18, 0.38, 5.41], [0.3, 4.24, 8.55], [0.35, 2.18, 2.48], [5.47, 6.88, 8.49], [2.78, 9.34, 2.21], [3.79, 4.14, 6.84], [8.85, 10.41, 8.86], [1.4, 6.3, 10.02], [5.99, 4.33, 8.21], [7.14, 9.44, 3.19], [9.68, 2.29, 0.19], [8.52, 10.55, 1.03], [8.66, 5.77, 6.66], [6.45, 0.97, 4.46], [7.3, 1.21, 9.9], [6.5, 10.28, 6.86], [5.28, 4.87, 2.17], [8.54, 4.35, 4.44], [8.87, 7.09, 1.84], [9.95, 6.6, 4.36], [4.41, 5.81, 10.4], [3.3, 0.82, 0.28], [0.61, 7.68, 1.44], [10.77, 5.19, 2.52], [1.78, 3.93, 3.88], [7.56, 2.13, 7.01], [9.18, 8.25, 10.29], [8.47, 1.38, 2.81], [2.77, 0.24, 8.21], [0.65, 1.74, 5.02], [2.74, 1.44, 3.41], [8.24, 7.97, 5.27], [8.02, 4.12, 1.65], [3.29, 3.61, 9.42], [7.35, 6.4, 3.53], [8.6, 3.54, 9.02], [0.38, 10.55, 1.57], [6.03, 3.32, 10.54], [1.57, 7.42, 3.92], [8.26, 8.13, 7.67], [0.67, 5.8, 6.15], [5.3, 1.53, 8.23], [10.48, 9.06, 6.56], [6.06, 4.58, 5.55], [9.7, 5.62, 10.79], [1.12, 1.54, 9.74], [10.54, 7.14, 8.12], [2.5, 5.85, 1.89], [6.04, 10.54, 0.81], [0.67, 9.74, 9.2], [4.45, 9.1, 7.33], [0.99, 3.88, 0.24], [5.81, 1.98, 2.29], [2.92, 6.27, 7.87], [4.82, 10.59, 2.93], [6.0, 7.23, 6.05]], "Si": [[4.45, 4.39, 5.43], [1.2, 0.33, 8.66], [1.4, 2.31, 3.72], [8.7, 6.93, 0.22]], "Ta": [[7.3, 5.96, 5.4], [1.09, 5.92, 8.17], [0.92, 9.13, 2.7], [2.39, 2.65, 10.72], [4.12, 10.22, 1.12], [4.41, 0.14, 7.35], [8.89, 5.23, 2.87], [9.88, 1.11, 1.59], [6.41, 8.42, 7.59], [3.53, 4.59, 2.77], [6.81, 2.69, 8.8], [4.32, 5.1, 8.59]], "Ti": [[8.43, 8.23, 3.44], [6.95, 0.28, 2.45], [9.76, 7.34, 6.25], [9.9, 8.99, 8.69], [5.46, 7.29, 10.32], [6.27, 3.51, 1.42], [0.93, 6.01, 0.89], [0.1, 10.75, 5.66], [7.61, 10.36, 10.26], [7.49, 0.7, 5.9], [0.83, 5.87, 4.25], [4.52, 1.34, 3.89], [10.02, 3.86, 10.09]]}}, "density": {"method": "The volume that VASP's r²SCAN+rVV10 gave after the learned potential's quench.", "known_error": "It was 4% from the measured density (root mean square) in 45 oxide glasses and dense films.", "g_per_cm3": 5.52}, "thermal_conductivity": {"method": "Calculated by the harmonic theory of Allen and Feldman, in r²SCAN+rVV10 without spin, by our plane-wave PAW DFT code. That relaxed the cell's atoms again at its volume, to 0.003 eV/Å, and found its force constants by perturbation theory, at 500 eV and Γ. They were interpolated to 4×4×4 wavevectors, with the long-ranged forces of the Born charges. A mode's diffusivity sums its couplings to the others by the heat flux, and we gave that sum's delta function a Gaussian's standard deviation of 1.2 meV, which is four spacings of the lower half of the modes. The modes have Bose–Einstein statistics, and the structure is frozen at every temperature. Anharmonicity, the long free paths of sound waves, any electrons' heat and a film's interfaces are left out.", "known_error": "It usually reads low, and it failed its check on films. For about 55 bulk oxide glasses at room temperature, it gave a median 0.8 of the measured value, and 0.65 to 1.1 for eight in ten. About a quarter of those were measured as diffusivities, which we multiplied by our own heat capacities. For 19 oxide and nitride films the median was 0.8 too, but that range was 0.5 to 1.6, and it predicted the changes between one laboratory's films no better than assuming none. In–Zn and In–Ga–Zn oxides read 0.45 to 0.75, and no oxide of Hf or Zr could be checked. Other temperatures are nearly unchecked, and the cold values can be much lower still, as Si₃N₄'s was at 100 K.", "at_300_k_w_per_m_k": 0.77, "along_x_y_and_z_at_300_k_w_per_m_k": [0.801, 0.702, 0.806], "by_temperature_w_per_m_k": {"100 K": 0.38, "150 K": 0.53, "200 K": 0.636, "250 K": 0.713, "300 K": 0.77, "400 K": 0.844, "500 K": 0.888, "600 K": 0.915}}, "dielectric_response": {"method": "Perturbation theory in r²SCAN+rVV10 by our DFT code, on a shifted 2×2×2 mesh, with the ions' part from the harmonic modes at Γ. One soft mode can dominate that part in a cell.", "known_error": "These weren't themselves checked against measurements. In 356 oxide cells both constants were a median 2% above those of a method in VASP, whose static constant erred by about 25% against measured oxides. That one was 1.6 to 1.8 times too high for five of nine films with much La or Zr, and only 0.4 to 0.6 of the four highest measured constants, those of Nb₂O₅, SrTa₂O₆, LaLuO₃ and a bismuth borate.", "electronic_dielectric_constant": 4.37, "static_dielectric_constant": 19.7, "mean_born_charges_e": {"Ba": 2.88, "O": -2.46, "Si": 4.14, "Ta": 6.3, "Ti": 4.94}}, "run_times": ["r²SCAN+rVV10 relaxation, perturbation theory with a field and Allen–Feldman sums in our DFT code (97 atoms): 505 s on 16 vCPUs (AMD EPYC)."]}